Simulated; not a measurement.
{"defect": "interstitial C", "place": "5.4 Å into the amorphous Al₂O₃ from interface 1, amorphous InGaZnO₄ under amorphous Al₂O₃", "stack": "amorphous Al₂O₃ on amorphous InGaZnO₄", "series": ["interstitial C in a stack of amorphous Al₂O₃ on amorphous InGaZnO₄, by its depth at interface 2, amorphous InGaZnO₄ over amorphous Al₂O₃"], "model": "The clean cell has 270 atoms and is 11.0 × 11.0 Å in the plane. It repeats 14 Å of amorphous InGaZnO₄ and 11 Å of amorphous Al₂O₃, with no vacuum. The periodic stack has 14 Å of amorphous InGaZnO₄ and 11 Å of amorphous Al₂O₃, with two abrupt interfaces and no hydrogen. Both glasses were melted and quenched together, with walls to keep their cations from mixing, on the learned potential NEP89, and then annealed on the learned potential PET-MAD, while a restraint kept the layers from polarising along the normal. This one was chosen from 8 that r²SCAN relaxed, by their energies, gaps, built-in fields and odd coordinations. r²SCAN aged it by keeping whichever of 630 local disturbances lowered it, and relaxed its atoms and its period at a fixed area. The disorder of so small a cell leaves a built-in field of about 0.4 V/nm in the amorphous InGaZnO₄, in r²SCAN. It is one model of many possible local structures.", "method": "Plane-wave PAW DFT in our DFT code, with waves that fade out about a cutoff of 510 eV and end at 561, the one k-point (¼, ¼, ¼) and 0.01 eV of Gaussian smearing. The meta-GGA r²SCAN and the screened hybrid HSE06 each relaxed all the atoms, at a fixed lattice. The learned potential PET-MAD, which knows no charge, relaxed 74 starts near this site and proposed 32 forms. Rough neutral single points, and then the relaxed states' orbitals, suggested which charges could be stable with the Fermi level between about 0.0 and 4.2 eV on HSE06's scale below. No charge past ±4 was tried, nor past ±2 in a cell that differs from the clean one only by an O atom or an added H. r²SCAN relaxed the likeliest forms, and some that were built by rule, with the charge +2, +1 or 0. In each charge that it held, it also relaxed any new form among the lowest two that another learned potential found from those forms and 32 or more distortions. That search had two rounds, whose starts and forms are counted together, repeats included. The second had more and other distortions, and handed up to twice as many forms to r²SCAN. HSE06 relaxed the lowest of them and further starts, with the charge +2, +1 or 0. Each charge's lowest state was then solved again, in every functional, with a free spin and a search for lower electronic states. A charge counts only if it stays at the defect. Its periodic images are removed by this study's own solution of Komsa and Pasquarello's model, with a Gaussian charge and a fitted dipole between layers of calculated permittivity, lined up at the far atoms. As a check, HSE06 relaxed each state again in a cell of twice the area, without that search. A layer's band edges are calculated apart, in the same functional on a k-mesh, and lined up by the potential at its inner atoms. They are the bulk material's, and lack a thin layer's confinement, though a monolayer's are those of the lone sheet. A crystal's have r²SCAN's shift from spin–orbit coupling, which nothing else has, and a glass's lie in the tails of its bands. No energy has vibrations or temperature.", "known_errors": "Against 10 measured levels of dangling bonds at Si and SiC under SiO₂, HSE06 was 0.58 eV off on average (28% of the gap). That failed our check, as it did no better between like cases than predicting no change. On Si its +1/0 levels were on average 0.31 eV too low (28%), and its 0/−1 levels 0.13 eV too high (12%). On SiC those of a C adatom over a second-layer C, which may not be the measured centre, were 2.01 eV too high (62%). Against 46 measured levels of main-group defects in bulk crystals, placed in the middle of such stacks' channels, HSE06 gave a value for 43, and was 0.13 eV off on average (7% of the gap). That missed our marks, but beat predicting no change between like cases. Against 24 measured levels of transition metals placed likewise, HSE06 was 0.18 eV off on average (13% of the gap). That passed our check. Against 9 measured levels in insulators, which are less surely assigned, HSE06 gave a value for 7, and was 0.54 eV off on average (8% of the insulator's calculated gap), mostly too low. That missed our marks, but beat predicting no change between like cases. Against 36 measured valence offsets at insulators, HSE06 was 0.73 eV off on average (36% of their size), mostly too low. That missed our marks, but beat predicting no change between like cases. HSE06's isotropic hyperfine couplings were a median of 22% from 9 measured ones. That missed our marks, but beat predicting no change between like cases. This stack's HSE06 barrier for holes from amorphous InGaZnO₄ into amorphous Al₂O₃, as a mean over its interfaces, is 1.21 eV (127%) under one laboratory's measurement, and has the opposite sign, so which side's band edge is the higher is probably wrong here. A 4×4 k-mesh moved r²SCAN's formation energies of seven defects by up to 0.03 eV (about 1%) in a stack on Si that is 12 Å wide, and a Si vacancy's by 0.18 eV (about 5%) in one of 11 Å. The search for forms had one round unless the method says two, and it can miss a lower one, above all in a glass. After one round, a harder search put some charge over 0.1 eV lower in r²SCAN in 18 of 70 random defects, by 0.55 eV on average (19% of those formation energies) and up to 1.3. After two, a third round did so in 8 of 50 others, by 0.47 eV on average (23% of those formation energies) and up to 1.0. A state with fewer than two unpaired electrons had our DFT code's light search for lower electronic states, and its standard one lowered none of 180 such states. In 139 defects, VASP's r²SCAN levels on the same structures differed by 0.02 eV on average (0.8% of the first layer's HSE06 gap).", "notes": ["In HSE06 these atoms have left their sites in the clean stack, by up to 1.8 Å: in charge +2, Al145 and O219; in charge 0, O219. The energies and levels of such a charge include that rearrangement.", "A cell of twice the area moves HSE06's energy of charge +1 by +0.20 eV and 0 by +0.24 eV, so the values aren't converged to better than that.", "In HSE06's charge +2 the atoms that have moved or rebonded reach nearly or right across the cell, so that form may need its own periodic images. ", "The defect may have further levels in its own layer's wider gap, since a charge whose orbital lies in the bands of amorphous InGaZnO₄ can't be kept on it here.", "In HSE06 the valence band of amorphous Al₂O₃ reaches into the gap of amorphous InGaZnO₄, to 0.20 eV, so a level or a Fermi level under that lies in that band.", "At a level outside the gap of amorphous InGaZnO₄, one of the two charges would in time give its carrier to those bands. It stays at the defect here, since this thin cell's gap is wider or its own atoms hold it."], "conventions": "Edges, levels and orbitals count from each functional's own valence edge of amorphous InGaZnO₄, where that layer comes nearest to the defect. A formation energy has the Fermi level there, and exchanges atoms with graphite. A solid element has its r²SCAN structure, a dense k-mesh, and no spin unless it's Cr, Mn, Fe, Co or Ni. Atoms keep their numbers in the clean stack. The near atoms' places count from the defect's centre, with z across the layers. Each is at its periodic image nearest that, so a bond may cross the cell's edge. An IAO charge is an atom's charge in our DFT code's intrinsic atomic orbitals. A distortion includes any shift of whole layers against each other, which so small a cell can exaggerate.", "band_edges_eV": {"HSE06": {"amorphous InGaZnO₄": {"valence": 0.0, "conduction": 2.62}, "amorphous Al₂O₃": {"valence": 0.2, "conduction": 5.64}}, "HISS": {"amorphous InGaZnO₄": {"valence": 0.0, "conduction": 3.55}, "amorphous Al₂O₃": {"valence": 0.13, "conduction": 6.64}}, "TASK": {"amorphous InGaZnO₄": {"valence": 0.0, "conduction": 2.47}, "amorphous Al₂O₃": {"valence": 0.09, "conduction": 6.21}}, "r²SCAN": {"amorphous InGaZnO₄": {"valence": 0.0, "conduction": 1.51}, "amorphous Al₂O₃": {"valence": 0.17, "conduction": 4.54}}}, "lowest held charges as the Fermi level rises through the gap of amorphous InGaZnO₄": {"HSE06": ["+2"], "HISS": ["+2"], "TASK": ["+2"], "r²SCAN": ["+2"]}, "charge_transition_levels": [{"charges": "+2/+1", "eV": {"HSE06": 3.75, "HISS": 4.29, "TASK": 3.07, "r²SCAN": 2.74}, "against amorphous InGaZnO₄": {"over the conduction edge": ["HSE06", "HISS", "TASK", "r²SCAN"]}, "in_HSE06": {"both_charges_can_be_the_lowest": false, "mass_weighted_distortion_angstrom_root_u": 12.5, "note": "The two charges differ in their bonds, so the distortion and any relaxation energy include that rebonding, which may have a barrier.", "from the edges of amorphous InGaZnO₄, eV": {"over_valence": 3.75, "under_conduction": -1.12}, "from the edges of amorphous Al₂O₃, eV": {"over_valence": 3.55, "under_conduction": 1.89}, "at the fixed atoms of charge +1": {"vertical_level_eV": 0.91, "relaxation_energy_eV": 2.84}}}, {"charges": "+2/0", "eV": {"HSE06": 3.56, "HISS": 4.15, "TASK": 2.91, "r²SCAN": 2.65}, "against amorphous InGaZnO₄": {"over the conduction edge": ["HSE06", "HISS", "TASK", "r²SCAN"]}, "in_HSE06": {"both_charges_can_be_the_lowest": true, "mass_weighted_distortion_angstrom_root_u": 12.8, "note": "The two charges differ in their bonds, so the distortion and any relaxation energy include that rebonding, which may have a barrier.", "from the edges of amorphous InGaZnO₄, eV": {"over_valence": 3.56, "under_conduction": -0.93}, "from the edges of amorphous Al₂O₃, eV": {"over_valence": 3.36, "under_conduction": 2.08}}}, {"charges": "+1/0", "eV": {"HSE06": 3.37, "HISS": 4.02, "TASK": 2.75, "r²SCAN": 2.55}, "against amorphous InGaZnO₄": {"over the conduction edge": ["HSE06", "HISS", "TASK", "r²SCAN"]}, "in_HSE06": {"both_charges_can_be_the_lowest": false, "mass_weighted_distortion_angstrom_root_u": 6.7, "note": "The two charges differ in their bonds, so the distortion and any relaxation energy include that rebonding, which may have a barrier.", "from the edges of amorphous InGaZnO₄, eV": {"over_valence": 3.37, "under_conduction": -0.74}, "from the edges of amorphous Al₂O₃, eV": {"over_valence": 3.17, "under_conduction": 2.27}, "at the fixed atoms of charge 0": {"vertical_level_eV": 1.69, "relaxation_energy_eV": 1.68}, "eV in a cell of twice the area": 3.41}}], "U = E(q+1) + E(q−1) − 2E(q), in eV, by q": {"+1": {"HSE06": -0.38, "HISS": -0.26, "TASK": -0.31, "r²SCAN": -0.19}}, "charge_states": [{"charge": "+2", "formation_energy_eV": {"HSE06": -2.3, "HISS": -3.45, "r²SCAN": -0.4}, "in_HSE06": {"net_spin_moment_mu_B": 0, "atoms": [{"atom": "C271", "bonds_angstrom": {"O199": 1.279, "O219": 1.28, "Al150": 2.098}, "bond_angles_degrees": [113.4, 115.1, 131.2], "iao_charge": 0.33}, {"atom": "In22", "bonds_angstrom": {"O231": 2.037, "O203": 2.065, "O131": 2.107, "O64": 2.192, "O77": 2.229}, "iao_charge": 1.25, "iao_charge_in_the_clean_stack": 1.23}, {"atom": "O65", "bonds_angstrom": {"Ga19": 1.823, "Zn46": 1.975, "In35": 2.343}, "bond_angles_degrees": [98.8, 122.0, 137.6], "iao_charge": -1.0, "iao_charge_in_the_clean_stack": -0.95}, {"atom": "In39", "bonds_angstrom": {"O218": 2.045, "O102": 2.062, "O70": 2.087, "O261": 2.196, "O117": 2.426}, "iao_charge": 1.25, "iao_charge_in_the_clean_stack": 1.25}, {"atom": "O72", "bonds_angstrom": {"Ga1": 1.84, "Ga2": 1.868, "In21": 2.365}, "bond_angles_degrees": [110.8, 115.3, 117.6], "iao_charge": -0.8, "iao_charge_in_the_clean_stack": -0.8}, {"atom": "O71", "bonds_angstrom": {"Al145": 1.779, "Al161": 1.839, "Al154": 1.946}, "bond_angles_degrees": [96.5, 123.3, 140.0], "iao_charge": -0.88, "iao_charge_in_the_clean_stack": -0.89}, {"atom": "Al159", "bonds_angstrom": {"O219": 1.721, "O251": 1.728, "O86": 1.739, "O249": 1.777}, "bond_angles_degrees": [102.8, 105.2, 110.5, 111.4, 112.2, 114.0], "iao_charge": 1.36, "iao_charge_in_the_clean_stack": 1.32}, {"atom": "O82", "bonds_angstrom": {"Al172": 1.842, "Al176": 1.859, "Al171": 2.052, "Al153": 2.23}, "bond_angles_degrees": [85.8, 89.2, 93.4, 99.4, 99.8, 170.9], "iao_charge": -0.87, "iao_charge_in_the_clean_stack": -0.87}], "new_bonds_angstrom": {"In21–O72": 2.36, "In39–O117": 2.43, "O71–Al154": 1.95, "O73–Al151": 1.95, "O82–Al176": 1.86, "O139–Al141": 2.04, "Al145–O223": 1.86, "Al150–C271": 2.1, "Al154–O199": 1.94, "Al183–O229": 1.88, "Al190–O211": 2.13, "Al192–O216": 2.26, "O199–C271": 1.28, "O219–C271": 1.28}, "broken_bonds_angstrom": {"In22–O65": 2.99, "In39–O72": 3.07, "O71–Al159": 3.55, "O82–Al149": 2.55, "O98–Al154": 3.18, "Al141–O219": 3.89, "Al145–O199": 3.35, "Al145–O219": 3.28, "Al150–O199": 3.09, "Al150–O219": 2.88, "Al151–O233": 2.72, "Al154–O210": 3.45, "Al172–O229": 2.37, "Al176–O223": 2.77, "Al188–O229": 2.7, "Al192–O260": 2.76}, "largest_move_of_a_host_atom_angstrom": {"within 5 Å": 1.8, "beyond": 0.75}, "localised_orbitals": [{"eV": 5.24, "spin": "both", "filling": 0.0, "share_on_the_near_atoms": 0.91, "largest_shares": {"C271": 0.5, "O219": 0.14, "O199": 0.13}}], "included_correction_for_periodic_images_eV": 0.28, "near_atoms_angstrom": {"C271": [0.28, -0.04, -0.1], "O219": [0.42, 0.66, 0.96], "O199": [0.37, 0.65, -1.18], "Al150": [0.14, -2.11, 0.21], "O233": [-1.7, -2.13, 0.05], "O234": [1.8, -1.88, 0.87], "O71": [-0.98, 2.67, 0.13], "Al159": [0.8, 0.88, 2.62], "Al154": [0.37, 2.58, -1.27], "O137": [-2.39, 1.07, -1.58], "Al145": [-2.53, 1.8, 0.05], "O220": [3.05, 0.07, -0.8], "Al183": [2.26, 0.6, -2.29], "O211": [-3.27, 0.18, 0.64], "O262": [-0.71, -1.91, -2.69], "Al141": [-2.73, -1.58, 1.4], "O236": [-0.1, -2.91, 1.89], "O249": [0.76, -0.76, 3.33], "O86": [-0.46, 1.69, 3.49], "O251": [2.34, 1.62, 2.9], "Al161": [-0.11, 3.9, 1.18], "Al171": [3.36, 2.95, -2.98], "Al172": [-4.96, 1.78, -3.54], "Al176": [-5.35, 3.59, -1.4], "Al153": [-3.63, 4.33, -3.48], "Zn46": [0.76, -0.52, 6.69], "O82": [5.33, 3.45, -3.23], "O117": [3.84, 0.33, -7.09], "O65": [-0.58, -0.4, 8.15], "Ga19": [-0.33, 1.35, 8.61], "O77": [2.7, -1.2, 8.59], "O70": [1.74, 0.94, -8.95], "O102": [3.57, -2.38, -8.34], "In39": [3.16, -0.57, -9.23], "In35": [-1.83, -1.87, 9.47], "O131": [1.05, 1.16, 9.79], "In22": [1.4, -0.84, 10.35], "O231": [-0.02, -2.31, 10.33], "Ga2": [3.81, -3.82, -9.54], "O218": [4.76, 0.33, -10.14], "O261": [2.28, -0.33, -11.23], "O64": [0.48, 0.17, 12.07], "O72": [3.99, -2.84, -11.12], "O203": [2.68, -1.66, 11.74], "Ga1": [-5.3, -2.52, -11.73], "In21": [2.58, -3.52, 12.74]}}, "higher_forms_without_the_electronic_search": {"HSE06": [{"eV_higher": 0.07, "net_spin_moment_mu_B": 0, "new_bonds_angstrom": {"In21–O72": 2.37, "In39–O117": 2.43, "O71–Al154": 1.99, "O73–Al151": 1.94, "O82–Al176": 1.85, "O139–Al141": 2.03, "Al145–O223": 1.86, "Al154–C271": 2.1, "Al183–O229": 1.84, "Al190–O211": 2.11, "Al192–O216": 2.26, "O199–C271": 1.26, "O219–C271": 1.31}, "broken_bonds_angstrom": {"In22–O65": 2.99, "In39–O72": 3.06, "O71–Al159": 3.46, "O82–Al149": 2.52, "O98–Al154": 3.24, "Al141–O219": 3.51, "Al145–O199": 3.85, "Al145–O219": 3.13, "Al150–O219": 2.69, "Al151–O233": 2.8, "Al154–O210": 3.41, "Al172–O229": 2.4, "Al176–O223": 2.77, "Al183–O199": 2.58, "Al188–O229": 2.74, "Al192–O260": 2.76}}], "r²SCAN": [{"eV_higher": 0.06, "net_spin_moment_mu_B": 0, "new_bonds_angstrom": {"In39–O117": 2.41, "O71–Al154": 1.99, "O73–Al151": 1.94, "O82–Al176": 1.86, "O139–Al141": 2.04, "Al145–O223": 1.87, "Al154–C271": 2.1, "Al183–O229": 1.84, "Al190–O211": 2.11, "Al192–O216": 2.28, "O199–C271": 1.26, "O219–C271": 1.32}, "broken_bonds_angstrom": {"In22–O65": 2.9, "In39–O72": 3.03, "O71–Al159": 3.48, "O82–Al149": 2.53, "O98–Al154": 3.24, "Al141–O219": 3.48, "Al145–O199": 3.86, "Al145–O219": 3.12, "Al150–O219": 2.68, "Al151–O233": 2.81, "Al154–O210": 3.4, "Al172–O229": 2.39, "Al176–O223": 2.76, "Al183–O199": 2.57, "Al188–O229": 2.74, "Al192–O260": 2.76}}, {"eV_higher": 0.36, "net_spin_moment_mu_B": 0, "new_bonds_angstrom": {"In39–O117": 2.41, "O71–Al154": 2.03, "O73–Al151": 2.02, "O82–Al176": 1.86, "O139–Al141": 2.06, "Al145–O223": 1.87, "Al154–O219": 1.84, "Al159–C271": 2.04, "Al183–O219": 2.27, "Al183–O229": 1.87, "Al190–O211": 2.15, "Al192–O216": 2.23, "O199–C271": 1.28, "O219–C271": 1.28}, "broken_bonds_angstrom": {"In22–O65": 2.97, "In39–O72": 3.05, "O71–Al159": 3.29, "O82–Al149": 2.54, "O98–Al154": 3.1, "Al141–O219": 4.77, "Al145–O199": 3.07, "Al145–O219": 3.43, "Al150–O219": 3.4, "Al151–O233": 2.38, "Al154–O210": 3.36, "Al159–O219": 3.09, "Al172–O229": 2.37, "Al176–O223": 2.77, "Al183–O199": 4.01, "Al188–O229": 2.71, "Al192–O260": 2.76}}, {"eV_higher": 0.57, "net_spin_moment_mu_B": 0, "new_bonds_angstrom": {"O73–Al151": 1.94, "O82–Al176": 2.09, "O139–Al141": 1.91, "Al159–C271": 2.05, "Al183–O229": 2.02, "Al192–O216": 2.03, "O199–C271": 1.23, "O219–C271": 1.45}, "broken_bonds_angstrom": {"O82–Al149": 2.73, "Al141–O219": 2.89, "Al145–O199": 2.82, "Al150–O199": 3.34, "Al151–O233": 2.53, "Al159–O219": 2.62, "Al188–O229": 2.59, "Al192–O260": 2.39}}, {"eV_higher": 0.65, "net_spin_moment_mu_B": 0, "new_bonds_angstrom": {"O73–Al151": 1.92, "O82–Al176": 2.13, "O139–Al141": 1.92, "Al159–C271": 2.25, "Al183–O229": 1.84, "Al190–O211": 2.24, "Al192–O216": 1.99, "O199–C271": 1.15}, "broken_bonds_angstrom": {"O82–Al149": 2.71, "Al141–O219": 2.61, "Al145–O199": 2.72, "Al150–O199": 3.27, "Al151–O233": 2.66, "Al188–O229": 2.68, "Al192–O260": 2.43}}, {"eV_higher": 0.68, "net_spin_moment_mu_B": 0, "new_bonds_angstrom": {"In39–O117": 2.24, "Zn44–O104": 2.27, "O71–Al154": 1.93, "O139–Al141": 1.98, "Al150–C271": 2.04, "Al154–O199": 2.08, "Al162–O239": 2.1, "Al183–O229": 1.86, "Al190–O211": 2.23, "Al192–O216": 2.2, "O199–C271": 1.25, "O219–C271": 1.38}, "broken_bonds_angstrom": {"In22–O65": 3.1, "In37–O100": 2.76, "In39–O72": 3.17, "O71–Al159": 3.31, "O98–Al154": 3.04, "Al141–O219": 3.14, "Al145–O199": 2.81, "Al150–O199": 3.11, "Al150–O219": 2.73, "Al154–O210": 3.42, "Al168–O250": 2.57, "Al192–O260": 2.71}}, {"eV_higher": 0.81, "net_spin_moment_mu_B": 0, "new_bonds_angstrom": {"O71–C271": 1.29, "O73–Al161": 1.96, "O79–C271": 1.29, "O82–Al176": 2.1, "Al145–C271": 2.15}, "broken_bonds_angstrom": {"O71–Al145": 2.81, "O79–Al156": 2.65, "O79–Al161": 3.13, "O79–Al174": 2.69, "O82–Al149": 2.67, "Al141–O219": 2.41}}, {"eV_higher": 0.89, "net_spin_moment_mu_B": 0, "new_bonds_angstrom": {"In37–O218": 2.46, "In39–O117": 2.25, "O71–Al154": 2.04, "O73–Al151": 1.91, "O139–Al141": 1.97, "Al145–C271": 2.02, "Al154–O199": 1.96, "Al162–O239": 2.08, "Al183–O229": 1.92, "Al190–O211": 2.28, "Al192–O216": 2.13, "O199–C271": 1.32, "O219–C271": 1.27}, "broken_bonds_angstrom": {"Ga9–O92": 2.43, "In22–O65": 3.15, "In37–O100": 2.79, "In39–O72": 3.17, "O71–Al159": 3.59, "O98–Al154": 2.96, "Al141–O219": 4.52, "Al145–O199": 2.65, "Al145–O219": 3.0, "Al150–O199": 3.56, "Al150–O219": 3.55, "Al151–O233": 2.88, "Al154–O210": 3.41, "Al192–O260": 2.71}}, {"eV_higher": 0.94, "net_spin_moment_mu_B": 0, "new_bonds_angstrom": {"In39–O117": 2.47, "O71–Al154": 1.81, "O82–Al176": 1.87, "Al145–O223": 1.95, "Al145–C271": 2.09, "Al183–O229": 1.81, "Al190–O211": 2.07, "O199–C271": 1.28, "O219–C271": 1.3}, "broken_bonds_angstrom": {"In39–O72": 2.97, "O71–Al159": 3.89, "O98–Al154": 2.68, "Al141–O219": 4.18, "Al145–O199": 2.91, "Al145–O219": 3.03, "Al150–O219": 3.26, "Al154–O210": 3.09, "Al172–O229": 2.52, "Al176–O223": 2.92, "Al183–O199": 3.43, "Al188–O229": 2.77, "Al192–O260": 2.46}}, {"eV_higher": 1.07, "net_spin_moment_mu_B": 0, "new_bonds_angstrom": {"O73–Al151": 1.93, "O82–Al176": 2.12, "O139–Al141": 1.92, "Al154–C271": 2.27, "Al183–O229": 1.79, "Al190–O211": 2.26, "O199–C271": 1.14}, "broken_bonds_angstrom": {"O82–Al149": 2.71, "Al141–O219": 2.6, "Al145–O199": 2.77, "Al150–O199": 2.75, "Al151–O233": 2.67, "Al183–O199": 2.46, "Al188–O229": 2.74}}, {"eV_higher": 1.27, "net_spin_moment_mu_B": 0, "new_bonds_angstrom": {"Ga8–O130": 2.25, "In25–O204": 2.49, "In39–O117": 2.37, "Al159–C271": 2.32, "Al183–O229": 1.84, "O199–C271": 1.25, "O220–C271": 1.49}, "broken_bonds_angstrom": {"In25–O229": 2.56, "In39–O72": 2.97, "Al145–O199": 2.4, "Al150–O199": 3.11, "Al159–O219": 2.6, "Al168–O250": 2.58, "Al172–O229": 2.56}}]}}, {"charge": "+1", "formation_energy_eV": {"HSE06": 1.45, "HISS": 0.83, "r²SCAN": 2.35}, "in_HSE06": {"net_spin_moment_mu_B": 1, "atoms": [{"atom": "C271", "bonds_angstrom": {"O199": 1.341, "O219": 1.449, "Al150": 2.003}, "bond_angles_degrees": [102.3, 111.0, 139.2], "iao_charge": -0.01}, {"atom": "In22", "bonds_angstrom": {"O231": 2.06, "O203": 2.071, "O131": 2.129, "O64": 2.168, "O77": 2.226}, "iao_charge": 1.25, "iao_charge_in_the_clean_stack": 1.23}, {"atom": "O65", "bonds_angstrom": {"Ga19": 1.82, "Zn46": 1.976, "In35": 2.292}, "bond_angles_degrees": [99.4, 121.3, 137.3], "iao_charge": -1.0, "iao_charge_in_the_clean_stack": -0.95}, {"atom": "In37", "bonds_angstrom": {"O203": 2.059, "O242": 2.111, "O261": 2.115, "O68": 2.205, "O218": 2.456}, "iao_charge": 1.2, "iao_charge_in_the_clean_stack": 1.18}, {"atom": "O100", "bonds_angstrom": {"Ga15": 1.814, "Zn57": 2.02, "Zn45": 2.046}, "bond_angles_degrees": [99.1, 102.9, 139.2], "iao_charge": -1.06, "iao_charge_in_the_clean_stack": -1.0}, {"atom": "In39", "bonds_angstrom": {"O102": 2.066, "O218": 2.104, "O70": 2.109, "O261": 2.176, "O117": 2.215}, "iao_charge": 1.24, "iao_charge_in_the_clean_stack": 1.25}, {"atom": "O72", "bonds_angstrom": {"Ga1": 1.846, "Ga2": 1.88, "In21": 2.36}, "bond_angles_degrees": [111.1, 114.6, 116.9], "iao_charge": -0.8, "iao_charge_in_the_clean_stack": -0.8}, {"atom": "O71", "bonds_angstrom": {"Al145": 1.782, "Al161": 1.823, "Al154": 1.914}, "bond_angles_degrees": [100.5, 108.0, 146.0], "iao_charge": -0.88, "iao_charge_in_the_clean_stack": -0.89}], "new_bonds_angstrom": {"In21–O72": 2.36, "In37–O218": 2.46, "In39–O117": 2.21, "O71–Al154": 1.91, "O139–Al141": 2.02, "Al150–C271": 2.0, "Al154–O199": 1.94, "Al162–O239": 2.08, "Al183–O229": 1.95, "Al192–O216": 2.25, "O199–C271": 1.34, "O219–C271": 1.45}, "broken_bonds_angstrom": {"In22–O65": 3.17, "In37–O100": 2.91, "In39–O72": 3.22, "O71–Al159": 3.35, "O98–Al154": 3.1, "Al141–O219": 3.25, "Al145–O199": 2.6, "Al150–O199": 3.14, "Al150–O219": 2.71, "Al154–O210": 3.47, "Al172–O229": 2.35, "Al192–O260": 2.68}, "largest_move_of_a_host_atom_angstrom": {"within 5 Å": 1.29, "beyond": 0.67}, "hirshfeld_spins": {"C271": 0.51, "O199": 0.15, "O219": 0.1}, "hyperfine_couplings_MHz": [{"atom": "C271", "isotope": "C-13", "isotropic": 102.7, "principal_values": [28.8, 31.6, 247.6]}, {"atom": "O199", "isotope": "O-17", "isotropic": -16.5, "principal_values": [-64.0, 6.1, 8.3]}, {"atom": "O219", "isotope": "O-17", "isotropic": -35.4, "principal_values": [-62.9, -22.5, -20.6]}, {"atom": "O234", "isotope": "O-17", "isotropic": -19.6, "principal_values": [-27.7, -15.6, -15.5]}], "localised_orbitals": [{"eV": 1.79, "spin": "up", "filling": 1.0, "share_on_the_near_atoms": 0.96, "largest_shares": {"C271": 0.49, "O199": 0.17, "O219": 0.1}}, {"eV": 4.98, "spin": "down", "filling": 0.0, "share_on_the_near_atoms": 0.89, "largest_shares": {"C271": 0.46, "O199": 0.11, "O219": 0.08}}], "included_correction_for_periodic_images_eV": 0.09, "near_atoms_angstrom": {"C271": [0.06, -0.16, -0.26], "O219": [-0.22, 0.41, 1.04], "O199": [0.61, 0.75, -1.08], "Al145": [-1.7, 1.1, 0.06], "Al150": [0.21, -2.12, 0.16], "O234": [1.79, -1.78, 0.9], "Al159": [0.64, 0.86, 2.53], "O71": [-0.84, 2.66, 0.12], "O137": [-2.19, 0.94, -1.63], "O233": [-1.71, -2.45, 0.08], "Al154": [0.46, 2.67, -1.28], "O211": [-3.05, 0.01, 0.57], "Al183": [2.23, 0.65, -2.17], "O220": [3.12, 0.13, -0.74], "O262": [-0.67, -1.94, -2.72], "O236": [-0.09, -2.93, 1.84], "Al141": [-2.72, -1.64, 1.42], "Al161": [-0.2, 3.99, 1.19], "Zn46": [0.72, -0.51, 6.63], "O117": [3.85, 0.25, -7.17], "O65": [-0.6, -0.4, 8.11], "Ga19": [-0.34, 1.33, 8.6], "O77": [2.72, -1.24, 8.64], "O70": [1.74, 1.04, -8.92], "O102": [3.58, -2.4, -8.35], "In39": [3.14, -0.53, -9.11], "In35": [-1.77, -1.85, 9.43], "O131": [1.01, 1.15, 9.83], "Ga15": [4.29, -0.46, 9.16], "Zn45": [2.67, 2.07, 9.55], "O231": [0.04, -2.29, 10.33], "In22": [1.49, -0.83, 10.45], "Ga2": [3.83, -3.82, -9.55], "O100": [3.94, 0.75, 10.47], "O261": [2.21, -0.38, -11.08], "O218": [4.71, 0.23, -10.28], "O64": [0.5, 0.15, 12.12], "O72": [4.04, -2.86, -11.15], "O203": [2.77, -1.61, 11.88], "Zn57": [4.93, 2.04, 11.67], "In37": [3.79, -0.36, -12.48], "O242": [3.56, 1.74, -12.46], "Ga1": [-5.24, -2.62, -11.77], "In21": [2.6, -3.53, 12.74], "O68": [-5.16, -1.09, 12.8]}}, "change of HSE06's formation energy in a cell of twice the area, eV": 0.2, "higher_forms_without_the_electronic_search": {"HSE06": [{"eV_higher": 0.16, "net_spin_moment_mu_B": 1, "new_bonds_angstrom": {"In21–O72": 2.35, "In37–O218": 2.46, "In39–O117": 2.22, "O71–Al154": 1.95, "O73–Al151": 2.0, "O139–Al141": 1.98, "Al145–C271": 2.1, "Al150–C271": 2.21, "Al154–O199": 1.93, "Al162–O239": 2.07, "Al183–O229": 1.98, "O199–C271": 1.39, "O219–C271": 1.33}, "broken_bonds_angstrom": {"In22–O65": 3.19, "In37–O100": 2.87, "In39–O72": 3.22, "O71–Al159": 3.42, "O98–Al154": 3.15, "Al141–O219": 4.31, "Al145–O199": 2.53, "Al145–O219": 2.77, "Al150–O199": 3.18, "Al150–O219": 2.98, "Al151–O233": 2.55, "Al154–O210": 3.48, "Al192–O260": 2.68}}], "r²SCAN": [{"eV_higher": 0.18, "net_spin_moment_mu_B": 1, "new_bonds_angstrom": {"In25–O204": 2.49, "In39–O117": 2.22, "O71–Al154": 1.96, "O73–Al151": 2.0, "O139–Al141": 1.98, "Al145–C271": 2.1, "Al150–C271": 2.21, "Al154–O199": 1.93, "Al162–O239": 2.06, "Al183–O229": 2.0, "O199–C271": 1.4, "O219–C271": 1.34}, "broken_bonds_angstrom": {"In22–O65": 3.12, "In37–O100": 2.7, "In39–O72": 3.16, "O71–Al159": 3.44, "O98–Al154": 3.15, "Al141–O219": 4.31, "Al145–O199": 2.53, "Al145–O219": 2.78, "Al150–O199": 3.19, "Al150–O219": 2.99, "Al151–O233": 2.54, "Al154–O210": 3.49, "Al192–O260": 2.68}}]}}, {"charge": "0", "formation_energy_eV": {"HSE06": 4.81, "HISS": 4.85, "r²SCAN": 4.9}, "in_HSE06": {"net_spin_moment_mu_B": 0, "atoms": [{"atom": "C271", "bonds_angstrom": {"O219": 1.407, "O199": 1.493, "Al145": 1.964, "Al150": 2.039}, "bond_angles_degrees": [89.0, 101.7, 108.0, 108.8, 120.3, 125.8], "iao_charge": -0.24}, {"atom": "In22", "bonds_angstrom": {"O231": 2.057, "O203": 2.074, "O131": 2.127, "O64": 2.173, "O77": 2.211}, "iao_charge": 1.25, "iao_charge_in_the_clean_stack": 1.23}, {"atom": "O65", "bonds_angstrom": {"Ga19": 1.819, "Zn46": 1.984, "In35": 2.275}, "bond_angles_degrees": [99.7, 121.7, 137.2], "iao_charge": -0.99, "iao_charge_in_the_clean_stack": -0.95}, {"atom": "In37", "bonds_angstrom": {"O203": 2.059, "O242": 2.113, "O261": 2.12, "O68": 2.205, "O218": 2.48}, "iao_charge": 1.2, "iao_charge_in_the_clean_stack": 1.18}, {"atom": "O100", "bonds_angstrom": {"Ga15": 1.819, "Zn57": 2.024, "Zn45": 2.063}, "bond_angles_degrees": [97.3, 102.1, 139.1], "iao_charge": -1.05, "iao_charge_in_the_clean_stack": -1.0}, {"atom": "In39", "bonds_angstrom": {"O102": 2.067, "O218": 2.103, "O70": 2.115, "O261": 2.181, "O117": 2.187}, "iao_charge": 1.24, "iao_charge_in_the_clean_stack": 1.25}, {"atom": "O72", "bonds_angstrom": {"Ga1": 1.846, "Ga2": 1.879, "In21": 2.352}, "bond_angles_degrees": [110.7, 114.8, 117.4], "iao_charge": -0.8, "iao_charge_in_the_clean_stack": -0.8}, {"atom": "O71", "bonds_angstrom": {"Al145": 1.808, "Al161": 1.833, "Al154": 1.913}, "bond_angles_degrees": [99.1, 102.8, 152.3], "iao_charge": -0.88, "iao_charge_in_the_clean_stack": -0.89}], "new_bonds_angstrom": {"In21–O72": 2.35, "In25–O204": 2.43, "In37–O218": 2.48, "In39–O117": 2.19, "O71–Al154": 1.91, "O139–Al141": 2.07, "Al145–C271": 1.96, "Al150–C271": 2.04, "Al154–O199": 1.9, "Al162–O239": 2.04, "Al183–O229": 2.28, "Al190–O211": 2.23, "O199–C271": 1.49, "O219–C271": 1.41}, "broken_bonds_angstrom": {"In22–O65": 3.13, "In37–O100": 2.8, "In39–O72": 3.19, "O71–Al159": 3.42, "O98–Al154": 3.19, "Al141–O219": 4.26, "Al145–O199": 2.45, "Al145–O219": 2.76, "Al150–O199": 3.07, "Al150–O219": 2.81, "Al154–O210": 3.53, "Al192–O260": 2.68}, "largest_move_of_a_host_atom_angstrom": {"within 5 Å": 1.82, "beyond": 0.63}, "localised_orbitals": [{"eV": 2.51, "spin": "both", "filling": 1.0, "share_on_the_near_atoms": 0.96, "largest_shares": {"C271": 0.38, "O219": 0.21, "Al145": 0.11, "Al150": 0.09}}], "included_correction_for_periodic_images_eV": 0.0, "near_atoms_angstrom": {"C271": [0.0, 0.0, 0.0], "O219": [0.86, 0.59, 0.94], "O199": [0.4, 0.7, -1.26], "Al145": [-1.69, 1.0, -0.03], "Al150": [0.19, -2.02, 0.16], "O71": [-0.88, 2.6, 0.17], "O234": [1.84, -2.02, 0.84], "Al159": [0.84, 0.91, 2.58], "Al154": [0.41, 2.6, -1.25], "Al183": [2.02, 0.6, -2.08], "O137": [-2.26, 0.9, -1.7], "O233": [-1.78, -2.44, 0.06], "O220": [3.07, 0.08, -0.79], "O211": [-3.15, 0.02, 0.53], "O262": [-0.7, -1.93, -2.72], "O236": [-0.16, -2.85, 1.86], "Al141": [-2.75, -1.61, 1.38], "Al161": [-0.19, 3.96, 1.19], "Zn46": [0.72, -0.53, 6.6], "O65": [-0.56, -0.41, 8.11], "O117": [3.85, 0.24, -7.23], "Ga19": [-0.31, 1.32, 8.59], "O77": [2.75, -1.23, 8.64], "O70": [1.74, 1.01, -8.94], "O102": [3.57, -2.41, -8.36], "In39": [3.16, -0.55, -9.15], "In35": [-1.74, -1.86, 9.41], "O131": [1.03, 1.14, 9.83], "Ga15": [4.32, -0.46, 9.18], "Zn45": [2.69, 2.06, 9.57], "In22": [1.5, -0.84, 10.42], "O231": [0.06, -2.31, 10.32], "Ga2": [3.83, -3.83, -9.55], "O100": [3.96, 0.73, 10.51], "O261": [2.23, -0.39, -11.12], "O218": [4.73, 0.22, -10.31], "O64": [0.5, 0.12, 12.1], "O72": [4.04, -2.87, -11.15], "O203": [2.77, -1.63, 11.86], "Zn57": [4.93, 2.07, 11.67], "O242": [3.56, 1.77, -12.47], "In37": [3.79, -0.33, -12.54], "Ga1": [-5.24, -2.62, -11.77], "In21": [2.61, -3.55, 12.74], "O68": [-5.16, -1.09, 12.79]}}, "change of HSE06's formation energy in a cell of twice the area, eV": 0.24, "higher_forms_without_the_electronic_search": {"r²SCAN": [{"eV_higher": 0.95, "net_spin_moment_mu_B": 0, "new_bonds_angstrom": {"In39–O117": 2.34, "O139–Al141": 2.12, "Al145–C271": 1.95, "Al150–C271": 1.97, "Al154–O199": 1.78, "Al162–O239": 2.08, "Al192–O216": 2.12, "O219–C271": 1.29}, "broken_bonds_angstrom": {"In39–O72": 3.07, "O98–Al154": 2.93, "Al141–O219": 4.17, "Al145–O219": 2.77, "Al150–O199": 3.71, "Al150–O219": 2.68, "Al154–O210": 3.14, "Al162–O269": 2.44, "Al192–O260": 2.58}}]}}], "agreement_of_the_functionals": {"formation_energies_of_one_sign": "3 of 3"}, "run_times": ["r²SCAN relaxation in our DFT code (270 atoms): 71 s on 16 vCPUs (AMD EPYC).", "search of the defect's forms with the learned potential PET-MAD, 2 runs (271 atoms): 674 to 773 s each on 16 vCPUs (AMD EPYC).", "r²SCAN single point with a search for lower states in our DFT code (270 atoms): 135 s on 16 vCPUs (AMD EPYC).", "r²SCAN rough single points on the proposed forms in our DFT code, 5 runs (271 atoms): 145 to 186 s each on 16 vCPUs (AMD EPYC 9755, Intel Xeon 6975P-C).", "r²SCAN relaxation in our DFT code, 24 runs (270 to 271 atoms): 13 to 32 s each on one H100.", "relaxations with a learned potential, and not DFT, 6 runs (271 atoms): 11 to 24 s each on one shared H100.", "r²SCAN single point with a search for lower states in our DFT code, 3 runs (271 atoms): 14 to 41 s each on one H100.", "HSE06 relaxation in our DFT code (270 atoms): 19 s on one H200.", "HSE06 single point with a search for lower states in our DFT code (270 atoms): 35 s on one H200.", "HSE06 relaxation in our DFT code, 8 runs (271 to 541 atoms): 20 to 93 s each on one H100.", "HSE06 single point with a search for lower states in our DFT code, 5 runs (271 atoms): 37 to 42 s each on one H100.", "HISS single point with a search for lower states in our DFT code, 4 runs (270 to 271 atoms): 63 to 91 s each on one H100.", "TASK single point with a search for lower states in our DFT code, 3 runs (271 atoms): 14 to 16 s each on one H100.", "TASK single point with a search for lower states in our DFT code (270 atoms): 129 s on 16 vCPUs (AMD EPYC).", "HSE06 relaxation in our DFT code (540 atoms): 555 s on 60 vCPUs (Intel Xeon)."]}